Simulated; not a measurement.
{"property": "formation energy and charge levels of a defect in a 2D semiconductor or insulator", "host": "monolayer HfS₂ (1T)", "formula": "HfS2", "defect": "an adatom of Si", "symbol": "Si_ad", "series": ["Adatoms on monolayer HfS₂, with what is put in changing", "Monolayers with Si as an adatom, with the host changing"], "method": "Plane-wave PAW DFT in our DFT code, on a free-standing monolayer that repeats only in its plane, with no symmetry and no vibrations. r²SCAN+rVV10 made 100 rough relaxations in a cell of 36 sites at one k-point, from different sites, remade bonds, random moves and net spins, and from the lowest neutral shapes among 120 relaxations in the learned potential PET-MAD and in another. r²SCAN+rVV10 relaxed the lowest few at each charge in the main cell of 108 sites at Γ, and HSE06, which has no dispersion here, relaxed the lowest few of those, and each charge's shape at the next. r²SCAN+rVV10 also tried HSE06's lowest. rev-vdW-DF2 relaxed only r²SCAN+rVV10's lowest, or failing that HSE06's. Each of these three functionals has its own lattice, which is held. Forces were brought under 0.025 eV/Å. The charges from −2 to +2 were tried. The screened hybrid is a single point on HSE06's structure. It is r²SCAN with a share of exact exchange that follows the sheet's calculated screening, from 10% at short range to 100% at long range. Spin–orbit coupling is only in the values that name it, which are single points with any moment along the normal. Each listed charge's lowest state in the main cell was tested by our DFT code's search for lower electronic states. A charged cell is corrected to a lone defect by our own form of the dielectric-slab correction (after Komsa and others, Phys. Rev. X 4, 031044), with r²SCAN+rVV10's static polarisabilities and the far atoms' potentials.", "lab_check_and_known_error": "This kind missed its lab check for levels, sites and ionisation energies, and passed it for the type of doping. The levels were measured by tunnelling in Mo and W dichalcogenides on substrates, while these sheets are free, and are themselves uncertain by 0.1 to 0.35 eV. With spin–orbit shifts added, HSE06's one-electron levels missed 21 measured depths by 0.30 eV on average (14% of the gap, against a mark of 10%), mostly by being shallower, and ordered 87% of clearly different pairs rightly. Its charge transition levels missed 12 by 0.29 eV (15%), the screened hybrid's by 0.27 (14%), and both ordered only 55% rightly. HSE06 had the measured type of doping in 24 of 26 cases, and the site, shape or spin in 10 of 14, some of them measured on thicker crystals, and two hosts' ionisation energies missed by 3% on average. Before doubtful measurements were set aside those were 25 of 29, 10 of 15 and, for three hosts, 6%. No formation energy was checked against a measurement. In r²SCAN+rVV10, and mostly in Mo and W dichalcogenides, a cell about twice as large moved formation energies and levels by 0.02 eV on average (under 1% of the mean energy or gap), though a shallow carrier's can move by 0.2. In that functional VASP repeated 49 formation energies to 0.02 eV on average (0.7% of their mean size), and 99 levels to under 0.01 eV (0.3% of the gap). In 59 cases from across this kind, a search with three times the starts found an HSE06 state that was over 0.1 eV lower (4% of a typical gap) at 10 of 195 charges, by up to 0.85 eV, though at none in a Mo or W dichalcogenide.", "definitions": "A defect counts as named while its guests stay near their sites and no other atom leaves its own by most of a bond. Other defects of the same atoms, such as swaps, weren't searched in full. Charge transition levels are thermodynamic, between the lowest shapes and spins found at each charge, and include the weakly screened energy of charging a sheet in vacuum. Of the band gaps, only the screened hybrid's and G₀W₀'s have that energy too, so a level just beyond another method's edge (a negative depth) can be inside a free sheet's gap. The screened hybrid's depths can be a few tenths of an eV too large, as its gap is mostly wider than G₀W₀'s and lacks spin–orbit coupling. A substrate or a dielectric would narrow the gap, and make donors and acceptors shallower. A carrier spreads over the cell if its mean weight on the outer half of the atoms is over 60% of that on all. A charge that is only such a carrier isn't counted, and a method that doesn't hold a charge has no value for its levels. A defect that is positive at mid-gap acts as a donor, and one that is negative as an acceptor, while a neutral one may still be a deep trap. There two charges are given where a level lies within 0.1 eV, and a neutral defect's spread carrier counts as given up. The screening length is 2π times the in-plane polarisability. One-electron levels are Kohn–Sham eigenvalues above that method's valence band, aligned by the far atoms with no charge correction. They're among the ten bands on either side of the last filled one, less those that spread over the cell. Without spin or spin–orbit coupling each holds two electrons. HSE06's solid reservoirs have r²SCAN+rVV10's cells, which are scaled to its own minimum unless they hold layers, chains or molecules. In a limit that is rich in one of the host's elements, the monolayer sets the other's, and no further compound is considered. A method in which the monolayer is unstable against its elements has no such limits. Heights count from the bent sheet, and nearest atoms are in Å from the defect's middle, with z along the normal. Moments are Hirshfeld's. A small v is a vacancy.", "notes": ["Si_ad(-1) is counted, in r²SCAN+rVV10 and the runs that start from it, with a net spin of 1 μB and another shape. There: One Si lies 0.94 Å beyond the sheet's outer plane of atoms, in line with a site of S on the sheet's far side along the normal, with 3 S at 2.35 and 2.48 (×2) Å and 3 Hf at 2.96, 2.98 and 3.35 Å.", "In r²SCAN+rVV10 the level to the charge -2 lies well inside the conduction band, and isn't listed."], "host_values": {"lattice_constants_Å": {"HSE06": [3.649], "r²SCAN+rVV10": [3.633], "rev-vdW-DF2": [3.629]}, "bonds_in_HSE06_Å": {"Hf–S": [2.55]}, "band_gap_eV": {"HSE06": 2.18, "screened hybrid": 3.05, "r²SCAN+rVV10": 1.63, "rev-vdW-DF2": 1.22, "r²SCAN+rVV10 with spin–orbit coupling": 1.56, "G₀W₀ from r²SCAN, on HSE06's structure": 3.04}, "valence_band_from_the_vacuum_eV": {"HSE06": -7.06, "screened hybrid": -7.5, "r²SCAN+rVV10": -6.71, "rev-vdW-DF2": -6.52, "r²SCAN+rVV10 with spin–orbit coupling": -6.64}, "static_screening_length_in_r²SCAN+rVV10_Å": 101.8, "carriers_trapped_by_the_perfect_sheet": {"about": "In the same cells and methods, the sheet with no defect was searched for a pair of holes or of electrons that traps itself, from joined atoms and broken bonds, and in HSE06 for a single carrier, from a few distortions. A positive depth means that they are lower trapped than in the band, and a negative one that the state is metastable. No barrier to trapping was calculated, and none of this was checked against a measurement.", "states": [{"carriers": "two holes", "structure_in_HSE06": "Of the host's atoms, these have drawn together: S–S from 3.65 to 2.09 Å. Of the host's atoms, these have drawn apart: Hf–S from 2.55 to 3.66 Å (×2). The sheet bends by 0.2 Å across the cell.", "transition": "(+2/0)", "above_the_valence_band_eV": {"HSE06": -0.27, "screened hybrid": 0.06, "r²SCAN+rVV10": -0.7}}]}, "formation_energy_eV_per_formula_unit": {"HSE06": -5.32, "r²SCAN+rVV10": -5.21, "rev-vdW-DF2": -4.72}}, "formation_energy_when_neutral_eV": {"caution": "Some of these results are doubtful; see the notes after them.", "from diamond-structure Si": {"HSE06": 2.58, "r²SCAN+rVV10": 2.46, "rev-vdW-DF2": 1.9}, "notes_on_the_results": {"caution": ["The defect overlaps its images, so this value depends on the cell's size. In r²SCAN+rVV10 it moves by +0.18 eV from Γ to the zone's boundary. In rev-vdW-DF2 a carrier spreads over the cell, unlike in HSE06."]}}, "energy_released_as_the_free_neutral_atom_joins_the_sheet_eV": {"HSE06": 1.99, "r²SCAN+rVV10": 2.35, "rev-vdW-DF2": 2.73}, "charge_with_the_Fermi_level_at_mid_gap": {"HSE06": "+2", "screened hybrid": "+2", "r²SCAN+rVV10": "+2", "rev-vdW-DF2": "+2 or +1"}, "charges_stable_within_the_gap": {"HSE06": [2, 1, 0], "screened hybrid": [2, 1, 0, -1]}, "charge_transition_levels": [{"transition": "(+2/+1)", "caution": "Some of these results are doubtful; see the notes after them.", "from_the_vacuum_eV": {"HSE06": -5.56, "screened hybrid": -5.57, "r²SCAN+rVV10": -5.72, "rev-vdW-DF2": -5.9, "r²SCAN+rVV10 with spin–orbit coupling": -5.72}, "above_the_valence_band_eV": {"HSE06": 1.49, "screened hybrid": 1.93, "r²SCAN+rVV10": 0.98, "rev-vdW-DF2": 0.62, "r²SCAN+rVV10 with spin–orbit coupling": 0.92}, "below_the_conduction_band_eV": {"HSE06": 0.69, "screened hybrid": 1.13, "r²SCAN+rVV10": 0.64, "rev-vdW-DF2": 0.61, "r²SCAN+rVV10 with spin–orbit coupling": 0.64}, "notes_on_the_results": {"caution": ["In rev-vdW-DF2 a carrier spreads over the cell, unlike in HSE06."]}}, {"transition": "(+1/0)", "caution": "Some of these results are doubtful; see the notes after them.", "from_the_vacuum_eV": {"HSE06": -5.31, "screened hybrid": -5.37, "r²SCAN+rVV10": -5.37, "rev-vdW-DF2": -5.55, "r²SCAN+rVV10 with spin–orbit coupling": -5.37}, "above_the_valence_band_eV": {"HSE06": 1.75, "screened hybrid": 2.13, "r²SCAN+rVV10": 1.34, "rev-vdW-DF2": 0.97, "r²SCAN+rVV10 with spin–orbit coupling": 1.28}, "below_the_conduction_band_eV": {"HSE06": 0.43, "screened hybrid": 0.93, "r²SCAN+rVV10": 0.29, "rev-vdW-DF2": 0.25, "r²SCAN+rVV10 with spin–orbit coupling": 0.29}, "notes_on_the_results": {"caution": ["In rev-vdW-DF2 a carrier spreads over the cell, unlike in HSE06."]}}, {"transition": "(0/-1)", "caution": "Some of these results are doubtful; see the notes after them.", "from_the_vacuum_eV": {"HSE06": -4.72, "screened hybrid": -4.63, "r²SCAN+rVV10": -4.45, "r²SCAN+rVV10 with spin–orbit coupling": -4.44}, "above_the_valence_band_eV": {"HSE06": 2.34, "screened hybrid": 2.87, "r²SCAN+rVV10": 2.26, "r²SCAN+rVV10 with spin–orbit coupling": 2.2}, "below_the_conduction_band_eV": {"HSE06": -0.15, "screened hybrid": 0.19, "r²SCAN+rVV10": -0.64, "r²SCAN+rVV10 with spin–orbit coupling": -0.64}, "notes_on_the_results": {"caution": ["At the charge -1, r²SCAN+rVV10 has another shape or spin than HSE06, and rev-vdW-DF2 starts from that. At the charge -1 the carrier is lower when spread over the cell in HSE06 and r²SCAN+rVV10, where a higher state that holds it is counted."]}}], "agreement_of_the_methods": "HSE06, r²SCAN+rVV10 and rev-vdW-DF2 agree on the sign of the formation energy from the elements, and span 0.68 eV, or 26% of the largest. HSE06, screened hybrid, r²SCAN+rVV10 and rev-vdW-DF2 agree on its charge at mid-gap, though a level lies close to there. From the vacuum, the 4 functionals' (+2/+1) levels span 0.34 eV, or 16% of HSE06's gap. From the vacuum, the 4 functionals' (+1/0) levels span 0.24 eV, or 11% of HSE06's gap. From the vacuum, the 3 functionals' (0/-1) levels span 0.27 eV, or 12% of HSE06's gap.", "states": [{"charge": 2, "method": "HSE06", "net_spin_μB": 0, "structure": "One Si lies 1.29 Å beyond the sheet's outer plane of atoms, in line with a site of Hf along the normal, with 3 S at 2.35 Å and 1 Hf at 3.13 Å. The sheet bends by 0.2 Å across the cell.", "Bader_charges_e": ["Si +1.34"], "one_electron_levels_in_the_gap_eV": {"HSE06": [], "r²SCAN+rVV10 with spin–orbit coupling": []}, "charge_correction_eV": 2.0, "nearest_atoms": ["Si 0.00 0.00 2.50", "S 1.68 -0.97 1.19", "S 0.00 1.94 1.18", "S -1.68 -0.97 1.19", "Hf 0.00 0.00 -0.63"], "next_states_found": [{"higher_by_eV": {"HSE06": 0.12}, "net_spin_μB": 0, "structure": "One Si lies 1.26 Å beyond the sheet's outer plane of atoms, in line with a site of S on the sheet's far side along the normal, with 3 S at 2.34 Å. The sheet bends by 0.2 Å across the cell."}]}, {"charge": 1, "method": "HSE06", "net_spin_μB": 1, "structure": "One Si lies 1.26 Å beyond the sheet's outer plane of atoms, in line with a site of Hf along the normal, with 3 S at 2.35 Å and 1 Hf at 3.03 Å. The sheet bends by 0.2 Å across the cell.", "largest_moments_μB": ["Hf 0.09"], "Bader_charges_e": ["Si +1.28"], "one_electron_levels_in_the_gap_eV": {"HSE06": ["1.93: up, filled, 53% on Hf, 44% on S"], "r²SCAN+rVV10 with spin–orbit coupling": ["1.44: filled"]}, "charge_correction_eV": 0.54, "nearest_atoms": ["Si 0.00 0.00 2.52", "S 1.71 -0.99 1.26", "S -1.72 -0.99 1.26", "S 0.00 1.98 1.26", "Hf 0.00 0.00 -0.51"], "next_states_found": [{"higher_by_eV": {"HSE06": 0.15}, "net_spin_μB": 1, "structure": "One Si lies 1.25 Å beyond the sheet's outer plane of atoms, in line with a site of S on the sheet's far side along the normal, with 3 S at 2.33 Å."}]}, {"charge": 0, "method": "HSE06", "net_spin_μB": 0, "structure": "One Si lies 1.21 Å beyond the sheet's outer plane of atoms, in line with a site of Hf along the normal, with 3 S at 2.44 Å and 1 Hf at 2.70 Å.", "Bader_charges_e": ["Si +0.78"], "one_electron_levels_in_the_gap_eV": {"HSE06": ["1.54: filled, 43% on Hf, 43% on S, 14% on Si"], "r²SCAN+rVV10 with spin–orbit coupling": ["1.34 (×2): filled"]}, "nearest_atoms": ["Si 0.00 0.00 2.60", "S 1.86 -1.07 1.45", "S -1.86 -1.07 1.45", "S 0.00 2.15 1.45", "Hf 0.00 0.00 -0.10"], "next_states_found": [{"higher_by_eV": {"HSE06": 0.11}, "net_spin_μB": 2, "structure": "One Si lies 1.25 Å beyond the sheet's outer plane of atoms, in line with a site of Hf along the normal, with 3 S at 2.34 Å and 1 Hf at 3.00 Å. The sheet bends by 0.2 Å across the cell."}, {"higher_by_eV": {"HSE06": 0.32}, "net_spin_μB": 0, "structure": "One Si lies 1.23 Å beyond the sheet's outer plane of atoms, in line with a site of S on the sheet's far side along the normal, with 3 S at 2.32 Å."}]}, {"charge": -1, "method": "HSE06", "net_spin_μB": 3, "structure": "One Si lies 1.26 Å beyond the sheet's outer plane of atoms, in line with a site of Hf along the normal, with 3 S at 2.34 Å and 1 Hf at 2.99 Å. The sheet bends by 0.1 Å across the cell.", "largest_moments_μB": ["Hf 0.25", "Hf 0.14", "Hf 0.14", "Hf 0.14", "Hf 0.14", "Hf 0.14", "Hf 0.14"], "Bader_charges_e": ["Si +1.24"], "one_electron_levels_in_the_gap_eV": {"HSE06": ["1.82: up, filled, 52% on Hf, 44% on S", "1.93 (×2): up, filled, 57% on Hf, 42% on S"], "r²SCAN+rVV10 with spin–orbit coupling": ["0.95: filled", "1.03: filled", "1.28: filled", "1.48: empty"]}, "charge_correction_eV": 0.39, "nearest_atoms": ["Si 0.00 0.00 2.54", "S 0.00 1.99 1.31", "S 1.72 -0.99 1.31", "S -1.72 -0.99 1.31", "Hf 0.00 0.00 -0.44"]}], "lowest_neutral_shapes_of_the_search": [{"method": "r²SCAN+rVV10, roughly, in the small cell", "above_the_lowest_eV": 0.0, "net_spin_μB": 0, "structure": "One Si lies 1.30 Å beyond the sheet's outer plane of atoms, bridging two atoms, with 2 S at 2.33 and 2.35 Å and 1 Hf at 2.71 Å."}, {"method": "r²SCAN+rVV10, roughly, in the small cell", "above_the_lowest_eV": 0.0, "net_spin_μB": 0, "structure": "One Si lies 1.23 Å beyond the sheet's outer plane of atoms, in line with a site of Hf along the normal, with 2 S at 2.35 and 2.41 Å and 1 Hf at 2.69 Å."}, {"method": "r²SCAN+rVV10, roughly, in the small cell", "above_the_lowest_eV": 0.37, "net_spin_μB": 0, "structure": "One Si lies 1.03 Å beyond the sheet's outer plane of atoms, in a hollow, with 3 S at 2.34 and 2.42 (×2) Å and 1 Hf at 2.86 Å."}, {"method": "r²SCAN+rVV10, roughly, in the small cell", "above_the_lowest_eV": 0.42, "net_spin_μB": 2, "structure": "One Si lies 1.23 Å beyond the sheet's outer plane of atoms, in line with a site of S on the sheet's far side along the normal, with 3 S at 2.31 and 2.33 (×2) Å."}], "run_times": ["r²SCAN+rVV10 single point in our DFT code (36 atoms): 14 s on 4 vCPUs (AMD EPYC).", "r²SCAN+rVV10 rough relaxations of the search, up to eight in turn, in our DFT code, 18 runs (37 atoms): 36 to 964 s each on 4 vCPUs (AMD EPYC 9755).", "relaxations with a learned potential, and not DFT (37 atoms): 3 s on one shared H100.", "relaxations with the learned potential PET-MAD, and not DFT (37 atoms): 96 s on 16 vCPUs (AMD EPYC).", "r²SCAN+rVV10 single point in our DFT code, 6 runs (108 to 109 atoms): 43 to 198 s each on 16 vCPUs (AMD EPYC, AMD EPYC 9755, Intel Xeon 6975P-C).", "r²SCAN+rVV10 relaxation in our DFT code, 17 runs (109 atoms): 139 to 897 s each on 16 vCPUs (AMD EPYC 9755, Intel Xeon 6975P-C, Intel Xeon Platinum 8124M, Intel Xeon Platinum 8488C).", "HSE06 single point in our DFT code (108 atoms): 17 s on one H200.", "HSE06 relaxation in our DFT code, 11 runs (109 atoms): 15 to 33 s each on one H100.", "HSE06 search for a lower electronic state in our DFT code, 4 runs (109 atoms): 35 to 51 s each on one H100.", "r²SCAN+rVV10 search for a lower electronic state in our DFT code, 4 runs (109 atoms): 450 to 648 s each on 16 vCPUs (AMD EPYC 9755, Intel Xeon 6975P-C).", "screened hybrid single point in our DFT code (108 atoms): 38 s on one H200.", "screened hybrid single point with a search for a lower electronic state in our DFT code, 4 runs (109 atoms): 44 to 129 s each on one H100.", "rev-vdW-DF2 single point in our DFT code (108 atoms): 30 s on 16 vCPUs (AMD EPYC).", "rev-vdW-DF2 relaxation with a search for a lower electronic state in our DFT code, 4 runs (109 atoms): 130 to 547 s each on 16 vCPUs (AMD EPYC 9755, Intel Xeon 6975P-C, Intel Xeon Platinum 8488C).", "r²SCAN+rVV10 spin–orbit single point in our DFT code (108 atoms): 22 s on one H100.", "r²SCAN+rVV10 spin–orbit single point with a search for a lower electronic state in our DFT code, 4 runs (109 atoms): 21 to 40 s each on one H100."]}